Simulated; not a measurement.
{"formula": "ZrAuIn", "space_group": "P6_3mc", "property": "band gap", "method": {"name": "HSE06, without phonons or spin–orbit coupling, but for the values that name the coupling", "program": "dft", "known_error": "In our tests HSE06 closed several narrow gaps, of up to 0.3 eV, and an optical one of 0.75 eV. A zero can also be false where the real crystal has a lower symmetry."}, "structure": {"cell": {"a": 4.59, "c": 6.934}, "sites": [["Zr", "2a", 0, 0, 0], ["Au", "2b", "1/3", "2/3", 0.1644], ["In", "2b", "1/3", "2/3", 0.7613]], "relaxed_in": "r²SCAN", "starting_structure": "a calculated one from the Alexandria database"}, "values": {"band_gap_eV": 0.0, "band_gap_with_spin_orbit_eV": 0.0}, "ground_state": {"method": "r²SCAN", "program": "dft", "energy_above_hull_meV_per_atom": 74, "band_gap_eV": 0.0, "band_gap_with_spin_orbit_eV": 0.0, "magnetic_order": "none"}, "notes_on_the_results": {"notes": ["When HSE06 is made self-consistent with spin–orbit coupling, any gap is still under 0.05 eV.", "The remaining notes are on the crystal's structure and ground state.", "The crystal lies 74 meV per atom above another structure of this formula, one from the Materials Project in space group F-43m."]}, "run_times": {"this_property": ["HSE06 single point with band energies (6 atoms, 144 k-points, bands at 1 k-point): 19 s on 16 vCPUs (Intel Xeon).", "HSE06+SOC single point with band energies (6 atoms, 144 k-points, bands at 1 k-point): 2.5 min on 16 vCPUs (Intel Xeon).", "Together these used 45 vCPU-minutes."]}}